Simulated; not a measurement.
{"formula": "Cs3Nb2Cl9", "space_group": "P6_3/mmc", "property": "lattice thermal conductivity", "of": {"temperature_K": 300}, "method": {"name": "the phonons' Boltzmann equation with three-phonon, four-phonon and isotope scattering but none by spins, and wave-like tunnelling between branches, on forces from r²SCAN+rVV10", "program": "The DFT code, phono3py 4.13 and FourPhonon 1.3, with our own scripts for the force constants", "known_error": "In our test of r²SCAN near 300 K on 7 crystals with such strongly damped phonons, it was typically a factor of 1.4 from the measured value, and mostly too low. None of those was a metal or a magnet, or held hydrogen."}, "notes": ["The crystal is taken as perfectly ordered, and any mixing of its elements on one kind of site, as in a solid solution, would usually lower the conductivity, and greatly if their masses differ widely.", "The conductivity is a mean over directions, for the perfect lattice as it is at 0 K, whether or not that survives to this temperature.", "The strongest bonds set the cubic forces' share, which says little of a loosely held atom.", "The carriers' medians are weighted by the heat that each mode carries, and that of the free path needn't be the product of the other two. These medians follow whichever modes still carry the heat, so more scattering can raise them.", "Branches are counted from the lowest at each wavevector.", "The phonons' mesh has 243 wavevectors, and a listed mode's share of the heat is that of all its equivalent wavevectors together. The modes nearest Γ also stand for the longer waves that the mesh misses, so their shares, and those of the lowest frequencies, depend on the mesh.", "Tunnelling between branches is in the conductivity, and is left out of the shares of the heat and of the medians.", "An element's sites are numbered in the order in which the structure lists them.", "The heat capacity and the diffusivity too are the vibrations' alone.", "Wavevectors q are in the reciprocal axes of the conventional cell.", "The remaining notes are on the crystal's structure and ground state.", "Without a U, the gap in r²SCAN+rVV10 of a compound with moments on an open d shell can be several times too narrow.", "r²SCAN+rVV10 can choose the wrong magnetic order, or give one to a crystal that really has none."], "caution": "Some of these results are doubtful; see the notes after them.", "structure": {"cell": {"a": 7.352, "c": 17.286}, "sites": [["Cs", "2b", 0, 0, 0.25], ["Cs", "4f", "1/3", "2/3", 0.0753], ["Nb", "4f", "1/3", "2/3", 0.6736], ["Cl", "6h", 0.4959, 0.9918, 0.25], ["Cl", "12k", 0.1747, 0.3494, 0.5943]], "relaxed_in": "r²SCAN+rVV10", "starting_structure": "a calculated one from the Materials Cloud three-dimensional crystals database, as copied in the data set Massive Atomic Diversity"}, "values": {"conductivity_W_per_m_K": 0.57, "conductivity_by_axis_W_per_m_K": {"a": 0.57, "b": 0.57, "c": 0.56}, "isotopically_pure_conductivity_W_per_m_K": 0.58, "conductivity_in_100_nm_grains_W_per_m_K": 0.49, "frequency_below_which_heat_is_carried_in_100_nm_grains_cm-1": {"50%": 30, "90%": 81}, "percent_of_heat_by_the_lowest_three_branches_in_100_nm_grains": 52, "lattice_thermal_diffusivity_mm2_per_s": 0.42, "isochoric_heat_capacity_MJ_per_m3_K": 1.35, "heat_carriers": {"median_free_path_nm": 14, "median_speed_km_per_s": 1.5, "median_lifetime_ps": 7.5, "percent_of_heat_capacity_that_carries_half_the_heat": 0.76}, "frequency_below_which_heat_is_carried_cm-1": {"50%": 26, "90%": 64}, "percent_of_heat_by_frequency_cm-1": {"0 to 50": 86, "50 to 100": 6, "100 to 150": 0, "150 to 200": 0, "200 to 250": 0, "250 to 300": 3, "over 300": 5}, "percent_of_heat_by_branch": {"1": 18, "2": 20, "3": 19, "4": 6, "5": 15, "6": 3, "7 to 84": 18}, "modes_that_carry_the_most_heat": [{"branch": 3, "at": "q = (1/9, 0, 0)", "equivalent_wavevectors": 6, "frequency_cm-1": 16, "speed_km_per_s": 2.7, "lifetime_ps": 24, "percent_of_heat": 7.7}, {"branch": 5, "at": "q = (1/9, 0, 1/3)", "equivalent_wavevectors": 12, "frequency_cm-1": 24, "speed_km_per_s": 2.5, "lifetime_ps": 8.9, "percent_of_heat": 5.2}, {"branch": 2, "at": "q = (1/9, 0, 1/3)", "equivalent_wavevectors": 12, "frequency_cm-1": 15, "speed_km_per_s": 1.7, "lifetime_ps": 17, "percent_of_heat": 4.5}, {"branch": 2, "at": "q = (1/9, 0, 0)", "equivalent_wavevectors": 6, "frequency_cm-1": 9, "speed_km_per_s": 1.6, "lifetime_ps": 31, "percent_of_heat": 3.6}, {"branch": 1, "at": "q = (1/9, 0, 0)", "equivalent_wavevectors": 6, "frequency_cm-1": 9, "speed_km_per_s": 1.5, "lifetime_ps": 34, "percent_of_heat": 3.5}, {"branch": 5, "at": "q = (1/9, 1/9, 1/3)", "equivalent_wavevectors": 12, "frequency_cm-1": 32, "speed_km_per_s": 2.4, "lifetime_ps": 8.8, "percent_of_heat": 3.5}, {"branch": 1, "at": "q = (1/9, 0, 1/3)", "equivalent_wavevectors": 12, "frequency_cm-1": 14, "speed_km_per_s": 1.5, "lifetime_ps": 16, "percent_of_heat": 3.5}, {"branch": 3, "at": "q = (0, 0, 1/3)", "equivalent_wavevectors": 2, "frequency_cm-1": 19, "speed_km_per_s": 2.9, "lifetime_ps": 18, "percent_of_heat": 3.1}], "heat_capacity_weighted_anharmonic_linewidth_percent_of_frequency": 4.1, "cubic_forces_at_classical_thermal_displacements_percent_of_harmonic": 21, "four_phonon_percent_of_heat_carrying_phonons_scattering": 13, "tunnelling_percent_of_conductivity": 19}, "ground_state": {"method": "r²SCAN+rVV10", "program": "dft", "energy_above_hull_meV_per_atom": 0, "magnetic_order": "antiferromagnetic"}, "notes_on_the_results": {"notes": ["The force constants were fitted to the forces in 22 randomly displaced supercells, without the long-range forces of Born charges, which couldn't be calculated.", "The forces are those of the antiferromagnetic state that was calculated, at 0 K. Its spins then have less symmetry than the crystal, so the fit averages the force constants over their domains, and misses the harmonic forces by 1.6%. Heat that the spins carry is left out, and so is their scattering of phonons. That scattering would lower the lattice's part, above all where the spins are disordered. In our test at 300 K, MnF₂, MnO and MnTe, and NiO and Fe₂O₃ with a U, came out at 0.7 to 1.4 times their measured conductivities, but Cr₂O₃ at 3.4 times.", "The conductivity would be 14% higher without four-phonon scattering, and unchanged in the relaxation-time approximation.", "Our own correction for the longest sound waves, which phono3py's mesh samples poorly, gives 12% of the conductivity.", "The grains' walls are taken to scatter every phonon. The conductivity in grains includes 0.11 W/(m K) of tunnelling, which was calculated again with the walls' scattering added to the modes' widths.", "Tunnelling isn't calculated again for the mean values without four-phonon scattering and with one isotope of each element, but is held at 0.11 W/(m K).", "By the fitted force constants, the lowest optical mode at Γ is 25 cm⁻¹, moving the atoms mostly perpendicular to c, with 39% of its kinetic energy on Cl (23% on Cl2 and 16% on Cl1), 36% on Cs (19% on Cs1 and 17% on Cs2) and 25% on Nb; and the lowest mode of the waves that double the cell, at A, is 15 cm⁻¹, moving the atoms mostly perpendicular to c, with 44% of its kinetic energy on Cs (29% on Cs2 and 15% on Cs1), 35% on Cl (23% on Cl2 and 12% on Cl1) and 21% on Nb. Under 40 cm⁻¹ the fit can be off by tens of cm⁻¹, and can hide a weak instability. A mode can be low because its atoms are heavy, so these shares needn't show which atom is held most loosely.", "At 300 K its phonons are strongly damped. Heat then also shifts their frequencies, which is left out, and can change the value by a third or more.", "A separate calculation of its harmonic spectrum, by frozen waves, found no imaginary mode at its own wavevectors."]}, "run_times": {"this_property": ["Drawing of randomly displaced supercells: 3 s on 4 vCPUs (AMD EPYC).", "r²SCAN+rVV10 single point, 24 runs (spin-polarised): from 2.2 min (168 atoms, 2 k-points) to 11 min (280 atoms, 2 k-points) on 16 vCPUs, summing to 2.0 h.", "r²SCAN+rVV10 single point, 2 runs (280 atoms, 4 k-points, spin-polarised): 10 to 11 min each on 32 vCPUs (Intel Xeon).", "PBEsol+U single point, 3 runs (56 atoms, spin-polarised): from 38 s (8 k-points) to 1.7 min (32 k-points) on 16 vCPUs (AMD EPYC), summing to 4.0 min.", "PBEsol+U relaxation (56 atoms, 12 k-points, spin-polarised, 6 steps): 3.5 min on 16 vCPUs (AMD EPYC).", "PBEsol+U single point with band energies, 2 runs (56 atoms, 45 k-points, spin-polarised): 2.8 min (bands at 21 k-points) and 4.9 min (bands at 60 k-points) on 16 vCPUs (AMD EPYC).", "PBEsol+U DFPT permittivity and Born charges with their ground state (56 atoms, 45 k-points, 96-point k-mesh for the field's response in a reduced basis, spin-polarised): 88 min on 32 vCPUs (AMD EPYC).", "PBEsol+U DFPT permittivity and Born charges with their ground state, out of memory (56 atoms, 96 k-points, spin-polarised): 87 s on 32 vCPUs (AMD EPYC).", "phono3py and FourPhonon, phonon Boltzmann transport with three-phonon scattering and randomly sampled four-phonon processes, after a fit of force constants to given forces (28 atoms, 243 three-phonon q-points): 3.1 min on 16 vCPUs (AMD EPYC).", "Together these used 97 vCPU-hours."]}}